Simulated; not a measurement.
{"formula": "TaCrP", "space_group": "Pnma", "property": "surface energy and work function", "of": {"face": "(1 0 0)", "termination": "P, with Cr at 0.54 Å beneath it as cut"}, "method": {"name": "r²SCAN on a slab", "program": "dft", "known_error": "In our r²SCAN tests on four faces of Fe and Ni, work functions were 0.25 to 1.0 eV too low, and Fe's mean surface energy matched measurement; other magnets' are untested."}, "notes": ["Those differ slightly, which adds to the error of any difference between the runs, and can by itself fail a check.", "The slab was started in the crystal's magnetic order, and no other was tried at the face.", "The surface stress is rough: in our test on one face of a metal, it went from 0.8 to 1.9 N/m with the mesh and the thickness.", "The moments are sizes, for each element's outermost atoms, however deep those lie. Each is within a sphere whose radius is about 0.4 of its atom's shortest bond, so a change in that bond at the face changes the value by that alone.", "The cut breaks 23.2 Ta–Cr (2.81 to 2.96 Å), 23.2 Ta–P (2.58 to 2.69 Å), 7.7 Cr–P (2.39 Å) and 7.7 Ta–Ta (3.33 Å) bonds per nm², for the two new faces together.", "The slab is bare and stoichiometric. A learned potential (PET-OMat) chose its cut and starting positions, from which r²SCAN relaxed it. A reconstruction may have been missed, and no other thickness was tried.", "The values leave out spin–orbit coupling.", "The remaining notes are on the crystal's structure and ground state.", "r²SCAN can give a metal moments that are too large, or that the real one lacks, and can choose the wrong order."], "structure": {"cell": {"a": 6.244, "b": 3.512, "c": 7.36}, "sites": [["Ta", "4c", 0.03, 0.25, 0.1719], ["Cr", "4c", 0.1435, 0.25, 0.5614], ["P", "4c", 0.2695, 0.25, 0.8688]], "relaxed_in": "r²SCAN", "starting_structure": "a calculated one from the Materials Project", "slab": {"atoms": 24, "thickness_A": 12.5, "surface_cell": {"a": 3.51, "b": 7.36, "gamma": 90.0}}}, "values": {"surface_energy_J_per_m2": 2.37, "work_function_eV": 4.58, "tensile_surface_stress_averaged_over_directions_N_per_m": 3.1, "outer_atoms_move_out_from_slab_middle_A": {"P": 0.01}, "moment_within_spheres_of_topmost_atoms_μB": {"Cr": 3.04}, "their_moment_within_spheres_in_the_crystal_μB": {"Cr": 1.69}}, "ground_state": {"method": "r²SCAN", "program": "dft", "energy_above_hull_meV_per_atom": 0, "magnetic_order": "ferromagnetic"}, "run_times": {"this_property": ["The learned potential PET-OMat, first guess at the structure, which DFT may not use (12 atoms): 10 s on 4 vCPUs (AMD EPYC).", "The learned potential PET-OMat, screening and relaxations of candidate slabs, 3 runs (at most 96 atoms): from 43 s (1 face) to 2.8 min (13 faces) on 16 vCPUs, summing to 4.2 min.", "r²SCAN relaxation in a fixed cell, with its SCF unconverged (60 atoms, 20 k-points, spin-polarised, cell with vacuum): 25 min on 16 vCPUs (AMD EPYC).", "r²SCAN relaxation in a fixed cell (60 atoms, 20 k-points, spin-polarised, cell with vacuum, 7 steps): 98 min on 32 vCPUs (AMD EPYC).", "r²SCAN single point, 7 runs (spin-polarised): from 29 s (12 atoms, 1,296 k-points) to 3.4 min (60 atoms, 48 k-points, cell with vacuum) on 16 vCPUs, summing to 11 min.", "r²SCAN relaxation in a fixed cell, 3 runs (24 atoms, spin-polarised, cell with vacuum): from 62 s (66 k-points, 5 steps) to 2.0 min (66 k-points, 6 steps) on 16 vCPUs (AMD EPYC), summing to 4.5 min.", "Together these used 65 vCPU-hours.", "These runs were for 4 cuts of its faces together."]}}